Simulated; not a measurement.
{"formula": "Ca2LaZn2", "space_group": "Cmcm", "property": "relaxed structure and formation energy", "method": {"name": "r²SCAN", "program": "dft", "known_error": "On alloys and other crystals with few anions or none in our tests, it missed measured formation enthalpies by 0.05 eV per atom and volumes by 1.5% on average. Its competing phases and elements may have used any of our builds. Put on one zero, their energies agreed within 0.13 meV per atom in nine of ten, but about one magnetic run in fifty ended in another state."}, "notes": ["A learned potential took the relaxation's first steps, and DFT finished it. No distortion of lower symmetry was looked for, except any that an order of spins or orbitals brings, so the crystal may be unstable against one.", "The hull is built from a list of measured and predicted phases of these elements, in the same method. Most of those were relaxed by a learned potential and then loosely by DFT, which in a few left the potential's cell as it was.", "The states at the Fermi level are averaged over about 0.1 eV.", "A label such as Ca1 counts that element's sites, in the structure's order.", "The formation energy is relative to fcc Ca, double hcp La and hcp Zn.", "Our list of phases has no other structure of this formula, so none was compared."], "structure": {"cell": {"a": 3.694, "b": 29.202, "c": 5.292}, "sites": [["Ca", "4c", 0, 0.0419, 0.25], ["Ca", "4c", 0, 0.2184, 0.25], ["La", "4c", 0, 0.8651, 0.25], ["Zn", "4c", 0, 0.4501, 0.25], ["Zn", "4c", 0, 0.6277, 0.25]], "relaxed_in": "r²SCAN", "before_relaxation": {"source": "a calculated one from the Alexandria database", "space_group": "Cmcm", "cell": {"a": 3.703, "b": 28.774, "c": 5.379}, "sites": [["Ca", "4c", 0, 0.0433, 0.25], ["Ca", "4c", 0, 0.2221, 0.25], ["La", "4c", 0, 0.8631, 0.25], ["Zn", "4c", 0, 0.4511, 0.25], ["Zn", "4c", 0, 0.6317, 0.25]]}}, "values": {"formation_energy_eV_per_atom": -0.19, "energy_above_hull_meV_per_atom": 68, "cohesive_energy_eV_per_atom": 2.4, "band_gap_eV": 0.0, "states_at_fermi_level_per_eV_per_atom": 0.61, "unenhanced_sommerfeld_coefficient_mJ_per_K2_per_mol_of_atoms": 1.45, "density_g_per_cm3": 4.07, "volume_Å3_per_atom": 28.54, "magnetic_order": "none", "dimensions_of_bonding": 3, "is_polar": false, "nearest_neighbours_Å": {"La–Zn": 3.09, "Ca–Zn": 3.11}, "neighbours": {"Ca1": "8 Zn (2 at 3.11, 4 at 3.24 and 2 at 3.25 Å) and 4 Ca (2 at 3.60 and 2 at 3.69 Å)", "Ca2": "2 Zn at 3.23 Å (70° apart), 2 La at 3.60 Å and 6 Ca (2 at 3.69 and 4 at 3.72 Å)", "La": "6 Zn (2 at 3.09 and 4 at 3.23 Å), 2 Ca at 3.60 Å and 2 La at 3.69 Å", "Zn1": "2 La at 3.09 Å and 6 Ca (4 at 3.24 and 2 at 3.25 Å)", "Zn2": "4 Ca (2 at 3.11 and 2 at 3.23 Å) and 4 La at 3.23 Å"}, "shortest_distances_of_other_pairs_Å": {"Zn–Zn": 3.49}, "lowest_mixture_of_other_formulas": [{"formula": "CaLaZn2", "space_group": "Fm-3m", "share_of_atoms": 0.8, "formation_energy_eV_per_atom": -0.322, "structure_is_from": "the Materials Project"}, {"formula": "Ca", "share_of_atoms": 0.2}], "energy_above_that_mixture_meV_per_atom": 68}, "notes_on_the_results": {"notes": ["No lower state came from starting with parallel spins."]}, "run_times": {"relaxation_and_ground_state": ["The learned potential PET-MAD, first guess at the structure, which DFT may not use (10 atoms): 10 s on 4 vCPUs (AMD EPYC).", "r²SCAN single point, 2 runs (10 atoms): 12 s (288 k-points, light settings) and 40 s (48 k-points, spin-polarised) on 4 vCPUs (AMD EPYC).", "r²SCAN single point, 3 runs (10 atoms): from 9 s (450 k-points) to 25 s (288 k-points, spin-polarised, light settings) on 16 vCPUs (AMD EPYC), summing to 47 s.", "r²SCAN relaxation (10 atoms, 160 k-points, 5 steps): 17 s on 16 vCPUs (AMD EPYC).", "r²SCAN single point with band energies (10 atoms, 288 k-points, bands at 152 k-points): 21 s on 16 vCPUs (AMD EPYC).", "Together these used 27 vCPU-minutes."]}}